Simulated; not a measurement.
{"formula": "Y(SeO3)F", "space_group": "P2_1/m", "property": "point defect", "of": {"defect": "Mg on Y's site"}, "method": {"name": "r²SCAN supercell at one k-point, searched from several starting structures in PBEsol, corrected for its size, and set against HSE06's band edges", "program": "VASP 6.6.1, with our DFT code for the band edges and the permittivity, and pydefect 0.10.1 for the correction", "known_error": "Twenty-four acceptors' levels were 0.26 eV from measured ones on average, and mostly too deep; formation energies were 0.5 eV off for Schottky and Frenkel pairs, nearly all in halides, and a like calculation of neutral oxygen vacancies was 0.8 eV off."}, "notes": ["Charges from +1 to −1 were calculated, in a supercell of 48 atoms whose images lie 9.6 Å apart. There, at one mean-value k-point, away from Γ, VASP relaxed nine defect structures with PBEsol, and then, with r²SCAN, the best at each charge that the defect held. A relaxation stops, often at its first step in the second functional, once it is predicted to gain under 4 meV more in the first or 8 meV in the second, and that gain is counted. One that runs out of steps may have up to 50 meV left. The size correction (after Kumagai and Oba) uses a static permittivity of 4.9 to 10.1 by axis.", "Only the nearest neighbours are listed, so longer bonds may be left out.", "The remaining notes are on the crystal's structure and ground state.", "A real form can lie above another if it is made at high pressure or temperature. DFT can also misrank two forms, as r²SCAN puts rutile above anatase, and hcp Co above bcc.", "The gap in r²SCAN is typically 20 to 30% too narrow, by our tests."], "caution": "Some of these results are doubtful; see the notes after them.", "structure": {"cell": {"a": 4.387, "b": 7.013, "c": 6.562, "beta": 95.62}, "sites": [["Y", "2e", 0.0397, 0.25, 0.1326], ["Se", "2e", 0.8175, 0.25, 0.6486], ["O", "2e", 0.0777, 0.25, 0.4796], ["O", "4f", 0.0564, 0.574, 0.1806], ["F", "2e", 0.5392, 0.25, 0.1412]], "relaxed_in": "r²SCAN", "starting_structure": "a calculated one from the Materials Project"}, "values": {"stable_charges": null, "transition_levels": null, "formation_energy_with_fermi_level_at_valence_band_top_eV": null, "formation_energy_with_fermi_level_in_mid_gap_eV": null}, "ground_state": {"method": "r²SCAN", "program": "our DFT code", "energy_above_hull_meV_per_atom": 11, "magnetic_order": "none"}, "notes_on_the_results": {"notes": ["The band edges are HSE06's, by our DFT code, 5.5 eV apart. Aligned by the mean electrostatic potential, HSE06's valence-band top lies 0.60 eV below r²SCAN's, and its conduction-band bottom 0.46 eV above r²SCAN's, whose gap is 4.44 eV with the supercell's settings. Unless it is said below, a deep level stays put while those edges move, so its depth changes by that edge's shift.", "The defect's levels aren't settled, since at a charge of +1 the whole cell rearranged. Started from the same rearrangement, the perfect supercell gains nothing that matters in PBEsol, so the rearrangement is the defect's own, and reaches too far for this cell.", "The study goes on without counting those runs of the defect, so none of the numbers below is settled. As the Fermi level rises through the gap, the defect's charge goes from 0 to −1. (0/−1) lies 1.67 eV above the valence-band top and 3.83 eV below the conduction-band bottom: its hole traps itself on and around one Se (one with 3 O neighbours). That comes from the closed shell's own orbital, counted from the band edge, which avoids the self-interaction that spreads such a carrier. This level moves with that edge, so HSE06's shift is no part of its depth. In our tests a carrier that spreads this far over its neighbours came out 0.2 to 0.3 eV too deep in a cell of the usual size.", "At a charge of −1, it has 2 F at 2.06 to 2.09 Å and 5 O at 2.16 to 2.45 Å, where Y had 2 F at 2.19 Å and 5 O at 2.27 to 2.40 Å. At a charge of 0 the defect has the trapped hole. 28% of its orbital is on one Se, with 62% in all on three O nearby. The Se's 3 bonds to O, of 1.70 Å, shorten by 0.05 Å. Farther out, one O at 3.47 Å moves most, by 0.19 Å.", "Formation energy, not settled: 0.51 eV with the Fermi level in mid-gap (1.59 eV at the valence-band top and −2.24 eV at the conduction-band bottom), under the conditions of growth that favour the defect most, with chemical potentials, counted from the elements at 0 K, of −5.82 eV for Mg and −9.36 eV for Y, in equilibrium with O₂ gas at 1000 K and 1 bar, elemental Se, solid YF₃ from the Materials Project, solid Y₃(SeO₃)₄F (structure by analogy) and solid Mg₂(SeO₃)F₂ (structure by analogy). Where the energy is below zero, the defect would form until it had moved the Fermi level. These energies put the crystal 11 meV per atom above its competing phases of other formulas, which is within the functional's error, so it is taken as level with them, which narrows the chemical potentials' range or fixes them.", "At a charge of 0 the defect can capture an electron from the conduction-band bottom, which frees 3.83 eV. Its luminescence isn't settled, since its levels aren't, so these numbers are only for information. The atoms then move, by 2.7 amu^½ Å in mass-weighted distance, and give 1.10 eV to phonons, so the emission peaks at 2.74 eV. Of that relaxation, 0.41 eV is the correction for the cell's size, mostly for the ions' polarisation beyond it. The motion and its forces are only those within the cell. By the forces that set off that motion, the phonons' mean energy is 70 meV, and so the Huang–Rhys factor is 16. That makes the band 0.65 eV wide at half its height in the cold, and 0.70 eV at 300 K. The two states' parabolas cross 1.7 eV up, which is the classical barrier to capture without light. Any error in HSE06's gap passes into these energies.", "At a charge of +1 at least one starting structure didn't settle, or rearranged the whole cell, and is left out.", "These further numbers aren't settled. A state at a charge of +1 isn't counted, since the whole cell rearranged. If it is counted, then by r²SCAN's own states, at +1, 0 and −1, without the trapped one, (+1/−1) lies 0.58 eV above the valence-band top.", "The remaining notes are on the crystal's structure and ground state.", "Another structure of this formula, one from the Materials Project in space group P2_1/c, lies 7 meV per atom below the crystal."]}, "run_times": {"this_property": ["Our DFT code, r²SCAN single point (12 atoms, 48 k-points): 6 s on 4 vCPUs (Intel Xeon 6975P-C).", "Our DFT code, HSE06 single point with band energies (12 atoms, 24 k-points, bands at 3 k-points): 42 s on 16 vCPUs (Intel Xeon).", "Our DFT code, r²SCAN single point with band energies (12 atoms, 84 k-points, bands at 4 k-points): 10 s on 4 vCPUs (Intel Xeon 6975P-C).", "Our DFT code, r²SCAN DFPT Γ-point phonons, permittivity and Born charges with their ground state (12 atoms, 48 k-points, further k-points of its own for the field's response): 40 s on 4 vCPUs (AMD EPYC 9R45).", "pydefect, finite-size charge corrections, 21 runs: 2 to 3 s each on 4 vCPUs, summing to 48 s.", "Its runs, timed or not, include those on the perfect crystal, and any on an element, but not those behind its hull of competing phases."]}}